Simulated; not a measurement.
{"material": "amorphous Ge₄₀S₃₄Se₂₆", "nominal_atomic_percent": {"Ge": 40.0, "S": 34.0, "Se": 26.0}, "how_its_cells_were_made": "A learned potential (a NEP) cooled 6 melts of about 100 atoms (starting temperature 1200 K) at 0.7 K/ps, under 0.3 GPa, and another, PET-MAD, annealed them. VASP, in r²SCAN+rVV10 without spin, then relaxed each glass's atoms and volume at 0 K. The melts were cooled under a load, which was chosen to bring six trial glasses near their measured densities. So fast a quench leaves more disorder than a real glass has, and the composition may really crystallise or unmix.", "cell": "Number 5 of 6. One cell's values scatter about the glass's.", "atoms_in_the_cell": {"Ge": 40, "S": 34, "Se": 26}, "structure": {"method": "A learned potential's quench, last relaxed in r²SCAN+rVV10 by our DFT code.", "cubic_cell_side_angstrom": 13.912, "positions_angstrom": {"Ge": [[5.72, 9.28, 8.99], [5.31, 13.44, 3.28], [12.27, 13.67, 11.16], [4.05, 11.1, 1.09], [9.89, 2.34, 11.74], [4.61, 5.45, 5.0], [1.91, 10.1, 7.33], [10.06, 6.19, 8.43], [6.66, 11.73, 12.5], [6.8, 2.08, 10.3], [3.29, 12.09, 8.31], [6.46, 7.47, 5.89], [13.34, 7.42, 9.79], [5.82, 9.32, 12.67], [11.68, 3.4, 4.11], [10.48, 0.08, 8.15], [0.36, 11.04, 4.98], [10.14, 2.51, 9.24], [3.81, 3.71, 10.88], [2.28, 9.47, 10.62], [6.91, 4.18, 1.84], [7.7, 6.26, 10.95], [0.71, 2.46, 10.21], [8.51, 12.49, 2.31], [8.07, 13.36, 5.81], [9.45, 8.92, 11.33], [0.51, 6.37, 4.04], [10.2, 7.16, 4.2], [1.66, 13.17, 2.61], [12.07, 13.21, 3.13], [12.61, 5.6, 1.49], [12.99, 10.14, 12.1], [2.84, 3.85, 7.57], [5.52, 2.04, 7.05], [10.1, 11.49, 13.35], [10.28, 4.67, 1.33], [12.66, 4.97, 6.75], [1.11, 4.53, 12.94], [3.46, 4.85, 1.77], [11.26, 13.87, 5.59]], "S": [[5.46, 0.86, 9.08], [4.51, 4.5, 8.92], [2.67, 5.48, 11.69], [11.53, 4.31, 8.83], [2.69, 1.78, 10.89], [13.37, 12.32, 12.56], [10.35, 2.72, 2.47], [10.1, 6.67, 10.89], [2.3, 6.6, 2.42], [10.6, 4.96, 5.34], [5.16, 7.38, 4.05], [0.89, 4.06, 8.62], [2.18, 11.61, 10.31], [13.76, 11.09, 7.14], [8.48, 12.88, 7.91], [5.15, 11.26, 3.07], [4.9, 8.63, 7.05], [12.73, 7.44, 2.68], [1.45, 12.99, 4.81], [2.67, 5.57, 6.12], [1.86, 11.25, 1.49], [3.15, 1.88, 6.73], [11.4, 1.03, 12.79], [4.76, 12.55, 13.47], [5.7, 3.21, 11.93], [6.4, 5.25, 6.31], [13.47, 0.72, 9.47], [13.47, 3.41, 11.83], [10.47, 13.05, 1.39], [8.17, 0.87, 11.56], [1.62, 8.26, 8.82], [9.28, 1.2, 5.26], [10.77, 12.61, 9.97], [13.72, 6.21, 13.6]], "Se": [[4.51, 3.59, 3.56], [8.92, 4.05, 13.4], [8.02, 10.72, 0.79], [8.01, 3.57, 8.87], [7.83, 8.28, 9.25], [11.44, 9.41, 13.75], [3.52, 0.71, 2.32], [13.7, 4.01, 2.94], [8.73, 6.21, 2.31], [5.37, 5.57, 0.57], [12.16, 7.36, 7.54], [8.6, 8.28, 5.8], [5.61, 11.56, 9.2], [4.38, 8.84, 0.58], [7.66, 7.8, 13.0], [1.11, 8.95, 12.58], [5.66, 13.57, 5.71], [7.16, 0.51, 2.16], [2.17, 3.17, 0.63], [8.7, 11.51, 4.45], [13.74, 0.43, 1.72], [1.92, 9.25, 5.05], [4.45, 8.25, 10.84], [12.65, 10.84, 3.3], [12.69, 1.98, 5.66], [12.24, 9.64, 9.94]]}}, "density": {"method": "The volume that VASP's r²SCAN+rVV10 gave after the learned potential's quench.", "known_error": "It was about 4% under the measured density in 32 chalcogenide glasses and films.", "g_per_cm3": 3.73}, "thermal_conductivity": {"method": "Calculated by the harmonic theory of Allen and Feldman, in r²SCAN+rVV10 without spin, by our plane-wave PAW DFT code. That relaxed the cell's atoms again at its volume, to 0.003 eV/Å, and found its force constants by perturbation theory, at 300 eV and Γ. They were interpolated to 4×4×4 wavevectors, with the long-ranged forces of the Born charges. A mode's diffusivity sums its couplings to the others by the heat flux, and we gave that sum's delta function a Gaussian's standard deviation of 0.5 meV, which is four spacings of the lower half of the modes. The modes have Bose–Einstein statistics, and the structure is frozen at every temperature. Anharmonicity, the long free paths of sound waves, any electrons' heat and a film's interfaces are left out.", "known_error": "It usually reads low, and it failed its check on changes. For about 35 chalcogenide glasses and films at room temperature, it gave a median of about 0.75 of the measured value, and 0.6 to 1.15 for eight in ten. Most bulk selenides read about 0.7, as did Ge₂Sb₂Te₅, the best-measured film, while one laboratory's films and two Te-rich glasses mostly read high. It followed the changes among bulk Ge–Ga–Se glasses, but among like tellurides it did worse than assuming none. Other temperatures are unchecked, and many such glasses soften or crystallise below 600 K.", "at_300_k_w_per_m_k": 0.202, "along_x_y_and_z_at_300_k_w_per_m_k": [0.241, 0.137, 0.227], "by_temperature_w_per_m_k": {"100 K": 0.173, "150 K": 0.188, "200 K": 0.196, "250 K": 0.2, "300 K": 0.202, "400 K": 0.204, "500 K": 0.205, "600 K": 0.206}}, "dielectric_response": {"method": "Perturbation theory in r²SCAN+rVV10 by our DFT code, on one shifted k-point, with the ions' part from the harmonic modes at Γ. One soft mode can dominate that part in a cell.", "known_error": "These weren't checked against measurements, and defect levels in a quenched cell's gap can inflate them. In 99 chalcogenide cells the electronic constant was a median 6% above that of a method in VASP, and the static one 9%. In this cell, the program warned that the k-points may be too few for this response.", "electronic_dielectric_constant": 7.28, "static_dielectric_constant": 25.0, "mean_born_charges_e": {"Ge": 2.39, "S": -1.61, "Se": -1.58}}, "run_times": ["r²SCAN+rVV10 relaxation, perturbation theory with a field and Allen–Feldman sums in our DFT code (100 atoms): 753 s on 16 vCPUs (AMD EPYC)."]}